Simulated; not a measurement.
{"formula": "NiPd3", "space_group": "Pmm2", "property": "band gap", "method": {"name": "HSE06, without phonons or spin–orbit coupling", "program": "dft", "known_error": "In our tests HSE06 closed several narrow gaps, of up to 0.3 eV, and an optical one of 0.75 eV. A zero can also be false where the real crystal has a lower symmetry."}, "notes": ["The remaining notes are on the crystal's structure and ground state.", "r²SCAN can give a metal moments that are too large, or that the real one lacks, and can choose the wrong order."], "structure": {"cell": {"a": 2.723, "b": 4.486, "c": 4.649}, "sites": [["Ni", "1a", 0, 0, 0], ["Pd", "1b", 0, 0.5, 0.3266], ["Pd", "1c", 0.5, 0, 0.4928], ["Pd", "1d", 0.5, 0.5, 0.8326]], "relaxed_in": "r²SCAN", "starting_structure": "a calculated one from the Alexandria database"}, "values": {"band_gap_eV": 0.0}, "ground_state": {"method": "r²SCAN", "program": "dft", "energy_above_hull_meV_per_atom": 76, "band_gap_eV": 0.0, "magnetic_order": "ferromagnetic"}, "notes_on_the_results": {"notes": ["Neither spin has a gap at the Fermi level in HSE06.", "The remaining notes are on the crystal's structure and ground state.", "The crystal lies 76 meV per atom above another structure of this formula, one built by analogy with a form of NiPdPt₂, in space group P4/mmm."]}, "run_times": {"this_property": ["HSE06 single point with band energies (4 atoms, 250 k-points, bands at 16 k-points, spin-polarised): 33 s on 16 vCPUs (Intel Xeon).", "HSE06 single point (4 atoms, 250 k-points, spin-polarised): 27 s on 16 vCPUs (Intel Xeon).", "Together these used 16 vCPU-minutes."]}}